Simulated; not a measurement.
{"formula": "Rb2CrBr4Cl2", "space_group": "Cmme", "property": "Bader charges", "method": {"name": "r²SCAN+U+rVV10 (U = 1 eV on Cr), with Bader's analysis of the density", "program": "our DFT code", "known_error": "In our tests on over 100 crystals, our DFT code's and VASP's mean charges of an element differed by 0.01 e in the median, and by about 0.3 e at most, in perchlorates, where our DFT code's match a calculation with all the electrons."}, "notes": ["Sites are numbered by element in the order of the structure's list, and are given only where an element's atoms differ by 0.05 e or more.", "A Bader charge is not an oxidation state: in a salt it's usually smaller, and in an alloy it also counts how the atoms share the space.", "Our own script averages the atoms' charges, and gives any maximum of the density on a bond between two like atoms of a non-metal or metalloid to those atoms.", "The remaining notes are on the crystal's structure and ground state.", "In our tests on five chlorides and bromides, the gap in r²SCAN with a U was up to 1.5 eV too narrow.", "r²SCAN+U+rVV10 can choose the wrong magnetic order, or give one to a crystal that really has none."], "caution": "The crystal's structure or ground state is in some doubt; see the notes after the results.", "values": {"mean_charges_e": {"Rb": 0.87, "Cr": 1.54, "Br": -0.47, "Cl": -0.7}, "charges_of_unlike_sites_e": {"Br1": -0.5, "Br2": -0.43, "Br3": -0.46}, "mean_basin_volumes_Å3": {"Rb": 27.0, "Cr": 9.5, "Br": 33.4, "Cl": 30.5}}, "structure": {"cell": {"a": 9.763, "b": 10.902, "c": 9.697}, "sites": [["Rb", "4a", 0.25, 0, 0], ["Rb", "4b", 0.25, 0, 0.5], ["Cr", "4g", 0, 0.25, 0.2359], ["Br", "4g", 0, 0.25, 0.4956], ["Br", "4g", 0, 0.25, 0.9813], ["Br", "8n", 0.2458, 0.25, 0.7503], ["Cl", "8m", 0, 0.0341, 0.2399]], "relaxed_in": "r²SCAN+U+rVV10 (U = 1 eV on Cr)", "starting_structure": "a calculated one from the Alexandria database"}, "ground_state": {"method": "r²SCAN+U+rVV10", "program": "our DFT code", "energy_above_hull_meV_per_atom": 66, "magnetic_order": "antiferromagnetic"}, "notes_on_the_results": {"notes": ["The remaining notes are on the crystal's structure and ground state.", "The crystal's relaxation began in space group I4/mmm with 9 atoms in the primitive cell, and didn't keep that symmetry.", "The pattern of the opposed spins is in doubt, since the order that was lowest in rougher runs seems to lack a change of structure by which the ground state gained.", "Against the structure on which the magnetic orders were first compared, the lowest one's relaxation shifts atoms by up to 0.14 Å."]}, "run_times": {"this_property": ["Our DFT code, r²SCAN+U+rVV10 single point with Bader charges (36 atoms, 128 k-points, spin-polarised): 2.3 min on 16 vCPUs (Intel Xeon)."]}}